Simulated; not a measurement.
{"material": "amorphous SiO₂/largely crystalline HfO₂ with an oxide layer of 75% Sn and 25% Li", "family": "dipole layers between amorphous silica and largely crystalline hafnia", "design": {"dopant": "Sn", "codopant": "Li", "share": 25}, "added_cations_1e14_per_cm2": {"Li": 1.81, "Sn": 5.44}, "method": "Learned potentials made this structure. NEP89 quenched the two films, and PET-MAD relaxed them, and then, with every mass set to 25 u, melted the middle of the stack at 5000 K, held it at 3200 K for 4.5 ps, cooled it to 1400 K in 9 ps and then to 100 K, and relaxed it. r²SCAN at 500 eV (PAW, Γ point, dipole correction) then relaxed it for up to 12 steps, towards 0.12 eV/Å. Atoms tagged 0 stayed where the potentials put them, and those tagged 2 moved as one body. The undoped stacks' and crystalline oxides' values were calculated beforehand in the DFT code, with the same PAW files. A threshold shift is the vacuum step of a blank, which is the same stack with a layer of HfO₂, less this stack's.", "check_against_measurements": "This method missed its check: for six elements, differences between mean shifts were 0.32 V off, where 0.25 was allowed and predicting no change gives 0.44. That supports a large change's direction, and not its size. The other quantities are unchecked. No measured shift was compared for Li. No measured shift was compared for Sn.", "limits": "There is no silicon channel, gate metal or fixed charge, and the layer was put at the interface by hand. The potentials have no explicit long-range electrostatics. PET-MAD's energies favour large dipoles more than r²SCAN's do, so it probably exaggerates differences between layers. The slab's free faces can set its gap. The melt's height is fixed by an assumed volume for each oxide, which the added thickness mostly repeats.", "note": "This is one small glass. Its step scatters from glass to glass by 0.6 to 1.2 V, depending on the layer, so only the mean of many is a prediction. A state's shares are as the DFT code divides it among the atoms, and another division would give other shares.", "zero_of_the_shifts": "The blank only adds HfO₂ to HfO₂, which should shift nothing, yet its vacuum step lies 0.26 ± 0.05 V from that of the stack with no layer, for an unknown cause. So the zero of these shifts is unsure by about that much, and those from the blank were mostly more negative than the measured ones.", "threshold_shift_of_all_cells_V": {"mean": -0.307, "standard_error": 0.076, "cells": 122, "mean_from_the_stack_with_no_layer": -0.059}, "r2SCAN": {"vacuum_step_hafnia_less_silica_eV": -0.964, "slab_gap_eV": 2.243, "highest_filled_state_shares": {"O": 0.95, "Si": 0.0, "Hf": 0.05, "Li": 0.0, "Sn": 0.0}, "lowest_empty_state_shares": {"O": 0.55, "Si": 0.0, "Hf": 0.07, "Li": 0.0, "Sn": 0.38}, "threshold_shift_V": -0.606, "largest_force_left_eV_per_angstrom": 0.079, "dopants": {"Li": {"effective_coordination_number": 2.63, "oxygen_bond_angstrom": 1.971, "share_of_its_oxygens_on_Si": 0.67, "share_of_its_oxygens_on_Hf": 0.33}, "Sn": {"effective_coordination_number": 4.67, "oxygen_bond_angstrom": 2.006, "share_of_its_oxygens_on_Si": 0.35, "share_of_its_oxygens_on_Hf": 0.69}}, "Si_O_Si_bridges": 44, "oxygens_on_one_Si": 8, "O_O_bonds": 0}, "structure_from_the_learned_potentials": {"cell_angstrom": [10.5, 10.5, 29.0], "elements": "O Si Si O O Si Si O O Si O O O O O O Si Si O O O O O Si O O O O O Si O O Si Si Si O O O O O Si O Si O O Si O Si O O O O O O Si Si Si O Si O Si O O O O O Si Si Si O O O O O O O Hf O O Hf Hf O Hf O Hf O O Hf O O O Hf O O Hf O Hf O O Hf O O O O Hf O O O Hf Hf O O O Hf O Hf O Hf O O O Hf O Hf O Hf O O O Hf O O Hf O O Hf O Hf O O O Hf O O Li O O O Sn O O O O O Sn Sn O O Sn O O Sn O Sn Li", "tags": "011101101001001000001100111100000101100011010011010001100011010011011000122121121211212112122221111211222212211222212111211221121211122122112122111111111111111111111", "positions_angstrom": [[3.617, 1.126, 7.535], [1.368, 1.783, 10.985], [7.234, 0.441, 11.598], [7.952, 0.856, 10.235], [2.63, 7.328, 5.708], [6.856, 5.539, 11.786], [2.033, 10.479, 13.394], [6.095, 4.151, 5.945], [6.723, 6.386, 13.151], [1.507, 3.139, 6.331], [9.418, 0.23, 6.162], [2.017, 8.066, 10.249], [2.141, 4.634, 6.092], [0.182, 6.115, 6.154], [5.946, 2.822, 10.332], [10.441, 2.784, 5.999], [6.279, 2.517, 6.136], [1.749, 6.162, 6.484], [7.219, 9.412, 7.014], [8.988, 1.961, 8.085], [3.394, 9.891, 12.768], [6.925, 1.759, 12.495], [2.459, 2.173, 5.434], [8.832, 9.543, 7.115], [6.087, 4.218, 12.446], [4.639, 8.074, 11.4], [8.364, 7.656, 10.935], [5.655, 9.133, 13.706], [9.32, 8.074, 6.719], [2.61, 7.685, 8.804], [4.846, 8.746, 6.475], [6.202, 2.205, 7.734], [6.778, 5.261, 6.936], [9.039, 8.542, 12.155], [9.443, 6.507, 7.09], [0.012, 1.522, 10.123], [5.766, 10.309, 11.363], [1.699, 2.822, 7.926], [9.465, 6.393, 8.722], [7.808, 2.2, 5.684], [1.022, 7.572, 11.423], [5.972, 6.085, 10.562], [3.26, 8.761, 6.252], [0.155, 6.239, 10.904], [5.09, 1.649, 5.419], [9.194, 1.832, 6.46], [2.657, 1.635, 9.991], [4.85, 9.369, 12.352], [9.324, 9.931, 8.613], [8.287, 5.153, 11.057], [3.969, 6.852, 9.118], [2.619, 8.9, 7.729], [6.53, 4.688, 8.436], [1.309, 0.647, 12.114], [5.718, 2.711, 11.939], [3.077, 2.262, 8.562], [6.088, 8.315, 7.381], [6.265, 6.781, 6.891], [9.146, 6.343, 10.308], [1.534, 3.187, 11.834], [3.602, 1.123, 5.904], [2.278, 1.202, 14.457], [8.343, 5.433, 6.591], [1.749, 6.509, 8.092], [8.257, 9.954, 12.402], [1.102, 9.471, 14.169], [5.746, 3.326, 8.813], [9.257, 0.928, 9.298], [5.179, 7.379, 10.053], [5.972, 8.356, 9.014], [3.092, 10.142, 5.401], [4.138, 3.494, 8.662], [4.431, 9.337, 16.648], [0.67, 7.996, 21.575], [0.719, 9.747, 23.53], [7.404, 9.76, 20.032], [2.085, 9.746, 22.055], [2.057, 9.904, 19.935], [7.261, 0.637, 17.701], [7.333, 2.739, 22.074], [0.9, 8.142, 19.307], [5.922, 0.994, 21.585], [6.279, 0.868, 19.379], [5.273, 4.089, 18.525], [9.925, 4.49, 23.166], [10.009, 8.423, 16.353], [8.777, 9.743, 23.595], [0.563, 4.488, 19.262], [0.989, 3.51, 14.607], [8.445, 4.489, 21.787], [5.818, 3.982, 15.557], [7.333, 6.24, 22.073], [3.52, 9.744, 23.589], [8.779, 6.243, 23.595], [2.084, 2.745, 22.052], [4.594, 1.402, 18.301], [3.724, 7.373, 16.69], [3.4, 4.818, 14.085], [2.183, 6.026, 19.893], [7.337, 9.741, 22.069], [2.336, 8.381, 17.953], [4.994, 9.61, 19.421], [5.963, 2.739, 23.546], [5.918, 4.488, 21.587], [2.083, 6.246, 22.055], [3.199, 7.996, 21.771], [4.815, 7.065, 18.576], [8.448, 7.991, 21.782], [9.923, 7.992, 23.165], [7.384, 4.473, 19.069], [7.182, 6.253, 19.961], [5.919, 7.984, 21.586], [8.778, 2.739, 23.599], [9.926, 0.992, 23.164], [5.964, 6.237, 23.546], [0.89, 1.994, 16.291], [0.668, 4.494, 21.574], [3.467, 10.156, 18.294], [10.17, 9.613, 18.903], [2.942, 3.076, 16.129], [0.721, 2.745, 23.531], [4.777, 2.757, 16.683], [7.094, 2.624, 19.938], [4.666, 4.493, 23.167], [5.963, 9.741, 23.536], [1.741, 4.961, 15.835], [7.876, 5.248, 17.332], [3.202, 0.993, 21.769], [9.276, 3.99, 19.392], [4.667, 7.992, 23.167], [10.404, 6.501, 18.641], [5.189, 6.93, 15.515], [0.696, 0.983, 19.381], [3.198, 4.498, 21.771], [0.719, 6.243, 23.532], [6.462, 8.091, 19.361], [0.673, 0.999, 21.573], [4.668, 0.992, 23.166], [1.926, 0.891, 17.701], [1.616, 2.792, 19.871], [8.45, 0.991, 21.779], [8.984, 10.267, 17.116], [3.521, 2.744, 23.582], [3.521, 6.246, 23.586], [9.087, 10.365, 14.257], [3.071, 5.489, 17.348], [9.979, 1.545, 17.963], [5.179, 1.297, 15.466], [5.908, 10.015, 15.443], [4.272, 2.35, 12.494], [7.804, 9.813, 15.485], [7.771, 8.166, 17.845], [0.01, 8.836, 11.53], [10.015, 0.766, 15.618], [5.396, 5.407, 14.331], [9.069, 6.772, 17.061], [1.461, 6.984, 12.851], [2.216, 6.987, 15.449], [3.948, 5.38, 19.143], [9.232, 7.832, 13.568], [0.763, 3.898, 17.314], [0.463, 7.678, 14.623], [10.36, 5.939, 15.594], [2.702, 2.983, 13.578], [0.793, 4.954, 12.228]]}, "structure_after_r2SCAN": {"cell_angstrom": [10.5, 10.5, 29.0], "elements": "O Si Si O O Si Si O O Si O O O O O O Si Si O O O O O Si O O O O O Si O O Si Si Si O O O O O Si O Si O O Si O Si O O O O O O Si Si Si O Si O Si O O O O O Si Si Si O O O O O O O Hf O O Hf Hf O Hf O Hf O O Hf O O O Hf O O Hf O Hf O O Hf O O O O Hf O O O Hf Hf O O O Hf O Hf O Hf O O O Hf O Hf O Hf O O O Hf O O Hf O O Hf O Hf O O O Hf O O Li O O O Sn O O O O O Sn Sn O O Sn O O Sn O Sn Li", "tags": "011101101001001000001100111100000101100011010011010001100011010011011000122121121211212112122221111211222212211222212111211221121211122122112122111111111111111111111", "positions_angstrom": [[3.617, 1.126, 7.535], [1.421, 1.873, 10.97], [7.336, 0.441, 11.602], [8.055, 0.903, 10.265], [2.63, 7.328, 5.708], [6.971, 5.572, 11.698], [2.191, 10.641, 13.337], [6.095, 4.151, 5.945], [6.922, 6.491, 13.014], [1.507, 3.139, 6.331], [9.418, 0.23, 6.162], [2.063, 8.125, 10.237], [2.141, 4.634, 6.092], [0.182, 6.115, 6.154], [6.039, 2.849, 10.316], [10.441, 2.784, 5.999], [6.279, 2.517, 6.136], [1.749, 6.162, 6.484], [7.219, 9.412, 7.014], [8.988, 1.961, 8.085], [3.491, 9.997, 12.651], [7.032, 1.762, 12.499], [2.459, 2.173, 5.434], [8.832, 9.543, 7.115], [6.285, 4.255, 12.436], [4.731, 8.096, 11.428], [8.456, 7.654, 10.975], [5.771, 9.319, 13.682], [9.32, 8.074, 6.719], [2.61, 7.685, 8.804], [4.846, 8.746, 6.475], [6.202, 2.205, 7.734], [6.778, 5.261, 6.936], [9.132, 8.541, 12.202], [9.443, 6.507, 7.09], [0.081, 1.574, 10.087], [5.876, 10.332, 11.29], [1.699, 2.822, 7.926], [9.465, 6.393, 8.722], [7.808, 2.2, 5.684], [1.1, 7.623, 11.422], [5.997, 6.079, 10.527], [3.26, 8.761, 6.252], [0.244, 6.279, 10.914], [5.09, 1.649, 5.419], [9.194, 1.832, 6.46], [2.704, 1.636, 9.993], [4.957, 9.442, 12.315], [9.324, 9.931, 8.613], [8.377, 5.144, 10.971], [3.969, 6.852, 9.118], [2.619, 8.9, 7.729], [6.53, 4.688, 8.436], [1.34, 0.769, 12.123], [5.88, 2.761, 11.923], [3.077, 2.262, 8.562], [6.088, 8.315, 7.381], [6.265, 6.781, 6.891], [9.238, 6.365, 10.308], [1.656, 3.287, 11.786], [3.602, 1.123, 5.904], [2.526, 1.362, 14.375], [8.343, 5.433, 6.591], [1.749, 6.509, 8.092], [8.345, 9.952, 12.412], [1.227, 9.65, 14.094], [5.746, 3.326, 8.813], [9.318, 0.941, 9.291], [5.189, 7.381, 10.057], [5.972, 8.356, 9.014], [3.092, 10.142, 5.401], [4.138, 3.494, 8.662], [4.928, 9.566, 16.581], [1.298, 8.282, 21.473], [1.347, 10.033, 23.428], [7.94, 10.047, 19.919], [2.713, 10.032, 21.953], [2.611, 10.184, 19.846], [7.711, 0.9, 17.577], [7.962, 3.025, 21.972], [1.424, 8.418, 19.238], [6.55, 1.28, 21.483], [6.792, 1.15, 19.29], [5.778, 4.315, 18.444], [10.553, 4.776, 23.064], [10.421, 8.644, 16.296], [9.406, 10.029, 23.493], [1.104, 4.77, 19.201], [1.3, 3.759, 14.548], [9.073, 4.775, 21.685], [6.242, 4.207, 15.52], [7.962, 6.526, 21.971], [4.148, 10.03, 23.488], [9.407, 6.529, 23.493], [2.712, 3.031, 21.95], [5.083, 1.668, 18.221], [4.141, 7.636, 16.574], [3.713, 4.999, 13.979], [2.739, 6.316, 19.792], [7.965, 10.027, 21.967], [2.83, 8.653, 17.867], [5.502, 9.897, 19.36], [6.592, 3.025, 23.444], [6.546, 4.774, 21.485], [2.712, 6.532, 21.953], [3.828, 8.282, 21.669], [5.313, 7.325, 18.475], [9.076, 8.277, 21.68], [10.552, 8.278, 23.063], [7.888, 4.744, 19.013], [7.76, 6.555, 19.861], [6.547, 8.27, 21.484], [9.406, 3.025, 23.497], [10.554, 1.278, 23.062], [6.592, 6.523, 23.444], [1.288, 2.235, 16.256], [1.296, 4.78, 21.472], [3.98, 10.416, 18.213], [10.701, 9.874, 18.821], [3.337, 3.266, 15.964], [1.349, 3.031, 23.429], [5.165, 2.97, 16.582], [7.682, 2.874, 19.833], [5.295, 4.779, 23.065], [6.591, 10.027, 23.434], [2.169, 5.197, 15.752], [8.308, 5.502, 17.26], [3.83, 1.279, 21.667], [9.808, 4.317, 19.291], [5.295, 8.278, 23.065], [10.92, 6.786, 18.58], [5.594, 7.11, 15.427], [1.224, 1.252, 19.296], [3.826, 4.784, 21.669], [1.348, 6.529, 23.43], [6.946, 8.37, 19.293], [1.301, 1.285, 21.471], [5.296, 1.278, 23.064], [2.413, 1.14, 17.604], [2.174, 3.058, 19.763], [9.079, 1.277, 21.677], [9.418, 10.49, 17.048], [4.149, 3.03, 23.48], [4.149, 6.532, 23.485], [9.594, 10.604, 14.157], [3.57, 5.71, 17.215], [10.455, 1.802, 17.923], [5.564, 1.523, 15.358], [6.343, 10.263, 15.314], [4.418, 2.421, 12.439], [8.235, 10.048, 15.352], [8.247, 8.458, 17.764], [0.08, 8.875, 11.529], [10.407, 1.012, 15.578], [5.682, 5.561, 14.281], [9.522, 7.008, 17.059], [1.629, 7.054, 12.822], [2.604, 7.242, 15.365], [4.462, 5.626, 19.001], [9.445, 7.834, 13.595], [1.266, 4.145, 17.269], [0.758, 7.825, 14.575], [10.768, 6.124, 15.603], [2.934, 3.157, 13.506], [0.833, 4.974, 12.292]]}, "run_times": ["melt and quench of 2 cells with the learned potential PET-MAD, 64 runs (165 atoms): 2,043 to 7,352 s each on 4 vCPUs (AMD EPYC, Intel Xeon).", "r²SCAN relaxation, 126 runs (165 atoms): 115 to 735 s each on 16 vCPUs (AMD EPYC, Intel Xeon).", "HSE06 single point, 3 runs (165 atoms): 440 to 572 s each on 16 vCPUs (AMD EPYC)."]}